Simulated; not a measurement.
{"formula": "Sr3(BO3)P", "space_group": "P6_3/mmc", "property": "point defect", "of": {"defect": "Li on Sr's site", "site": ["Sr", "4f", "1/3", "2/3", 0.6009]}, "method": {"name": "r²SCAN supercell at one k-point, searched from several starting structures in PBEsol, corrected for its size, and set against HSE06's band edges", "program": "VASP 6.6.1, with our DFT code for the band edges and the permittivity, and pydefect 0.10.1 for the correction", "known_error": "Twenty-four acceptors' levels were 0.26 eV from measured ones on average, and mostly too deep, and localised holes were up to 0.8 eV too deep; formation energies were 0.5 eV off for Schottky and Frenkel pairs, nearly all in halides, and a like calculation of neutral oxygen vacancies was 0.8 eV off."}, "notes": ["Charges from +1 to −1 were calculated, in a supercell of 64 atoms whose images lie 10.5 Å apart. There, at one mean-value k-point, away from Γ, VASP relaxed nine defect structures with PBEsol, and then, with r²SCAN, the best at each charge that the defect held. A relaxation stops, often at its first step in the second functional, once it is predicted to gain under 4 meV more in the first or 8 meV in the second, and that gain is counted. One that runs out of steps may have up to 50 meV left. The size correction (after Kumagai and Oba) uses a static permittivity of 10.5 to 12.6 by axis. Of two sites it is on the one that is lowest at a charge of −1, by 0.51 eV in PBEsol. Its other charges were started only there, and on another site its levels may differ.", "Aligned by the mean electrostatic potential, HSE06's valence-band top lies 0.37 eV below r²SCAN's, and its conduction-band bottom 0.03 eV below r²SCAN's, whose gap is 2.57 eV with the supercell's settings. Unless it is said below, a deep level stays put while those edges move, so its depth changes by that edge's shift.", "The remaining notes are on the crystal's structure and ground state.", "The gap in r²SCAN is typically 20 to 30% too narrow, by our tests."], "caution": "Some of these results are doubtful; see the notes after them.", "structure": {"cell": {"a": 5.262, "c": 12.742}, "sites": [["Sr", "2b", 0, 0, 0.25], ["Sr", "4f", "1/3", "2/3", 0.6009], ["B", "2c", "1/3", "2/3", 0.25], ["P", "2a", 0, 0, 0], ["O", "6h", 0.4845, 0.969, 0.25]], "relaxed_in": "r²SCAN", "starting_structure": "a measured one from the Crystallography Open Database"}, "values": {"host_band_gap_eV": 2.91, "stable_charges": [0, -1], "further_charges_may_be_stable": true, "transition_levels": [{"charges": "0/-1", "above_valence_band_eV": 0.78, "below_conduction_band_eV": 2.13, "kind": "hole localised at the defect"}], "formation_energy_with_fermi_level_at_valence_band_top_eV": {"0": 1.34, "-1": 2.12}, "formation_energy_with_fermi_level_in_mid_gap_eV": 0.66, "growth_for_these_energies": {"favours_the_defect": "most", "chemical_potentials_from_elements_at_0_K_eV": {"Li": -0.96, "Sr": -1.9}, "in_equilibrium_with": ["solid SrP from the Materials Project", "solid LiSrBO₃ from the Materials Project"]}, "unpaired_electrons": {"0": 1, "-1": 0}, "capture_of_a_carrier": {"charge_before": 0, "captures": "electron", "zero_phonon_line_eV": 2.13, "relaxation_energy_eV": 0.5, "mean_phonon_energy_meV": 40, "huang_rhys_factor": 12.6, "classical_barrier_to_nonradiative_capture_eV": 1.33, "emission_peak_if_radiative_eV": 1.63, "emission_width_at_300_K_eV": 0.41}}, "ground_state": {"method": "r²SCAN", "program": "our DFT code", "energy_above_hull_meV_per_atom": 0, "magnetic_order": "none"}, "notes_on_the_results": {"notes": ["At the level (0/−1) the hole is localised on a single P (one with 7 Sr neighbours). Its energy is taken from the orbital that it empties, in the distorted cell with that orbital filled, since r²SCAN would spread it out, and moves with the valence-band top from r²SCAN to HSE06. It isn't known whether the defect can turn positive, since no starting structure put a second hole into the first one's distortion.", "At a charge of −1, it has 3 O at 1.96 Å, where Sr had 3 O at 2.52 Å and 3 P at 3.30 Å (of which 3 P are now 3.85 Å away), and lies 0.9 Å off the site. At a charge of 0 the defect has the localised hole. 60% of its orbital is on one P, with 19% in all on two more P and 8% on one Sr, up to 5.0 Å away. The first P's 7 bonds to Sr, of 3.13 to 3.25 Å, lengthen by between 0.05 and 0.09 Å.", "At a charge of 0 the defect can capture an electron from the conduction-band bottom, which frees 2.13 eV. The atoms then move, by 2.5 amu^½ Å in mass-weighted distance, and give 0.50 eV to phonons, so the emission peaks at 1.63 eV. Of that relaxation, 0.24 eV is the correction for the cell's size, mostly for the ions' polarisation beyond it. The motion and its forces are only those within the cell. By the forces that set off that motion, the phonons' mean energy is 40 meV, and so the Huang–Rhys factor is 13. That makes the band 0.33 eV wide at half its height in the cold, and 0.41 eV at 300 K. The two states' parabolas cross 1.3 eV up, which is the classical barrier to capture without light. Any error in HSE06's gap passes into these energies. Stiff modes rule the phonons' mean energy, so the Huang–Rhys factor is a lower bound. In our tests in GaN, this method's emission peaks were 0.15 to 0.9 eV too low.", "By this method a hole also traps itself in the perfect crystal, by 0.20 eV, so no more than the rest of its depth binds it to the defect.", "O₂ is taken as no richer than at 1000 K and 1 bar, and all else is at 0 K. With the Fermi level less than 0.79 eV below the conduction-band bottom its energy is below zero, so it would form until it had pushed the Fermi level back.", "Only the nearest neighbours are listed, so longer bonds may be left out. HSE06 often makes so wide a gap too narrow, by a few tenths of an eV or, in the widest, by over 2 eV, so levels may lie further from one edge or both than is given, and one just inside the true gap may be missed. The edges' error also passes into the formation energies of charged states, and of those with a shallow or localised carrier."]}, "run_times": {"this_property": ["Our DFT code, r²SCAN single point (16 atoms, 50 k-points): 11 s on 4 vCPUs (AMD EPYC).", "Our DFT code, HSE06 single point with band energies (16 atoms, 50 k-points, bands at 2 k-points): 55 s on 16 vCPUs (AMD EPYC).", "Our DFT code, r²SCAN single point with band energies (16 atoms, 108 k-points, bands at 4 k-points): 12 s on 4 vCPUs (AMD EPYC).", "Our DFT code, r²SCAN DFPT Γ-point phonons, permittivity and Born charges with their ground state (16 atoms, 75 k-points, further k-points of its own for the field's response): 39 s on 16 vCPUs (AMD EPYC).", "pydefect, finite-size charge corrections, 14 runs: 2 to 4 s each on 4 vCPUs (AMD EPYC), summing to 38 s.", "Its runs, timed or not, include those on the perfect crystal, and any on an element, but not those behind its hull of competing phases."]}}